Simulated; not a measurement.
{"material": "amorphous Al₀.₉P₀.₁O₁.₆ on 4H-SiC", "family": "amorphous insulators on GaN and silicon carbide", "design": {"channel": "4H-SiC", "host": "Al", "guest": "P", "share": 0.1, "nitrogen": 0}, "what": "one periodic stack of amorphous Al₀.₉P₀.₁O₁.₆ and 4H-SiC(0001), with two interfaces", "formula": "Al40C120H24O82P4Si120", "method": "Quenched from the melt with the learned potential PET-MAD, and partly relaxed in r²SCAN with the channel's inner planes held. The barriers use this stack's line-up, HSE06 edges for the channel, and dielectric-dependent PBE0 edges for the vibrating glass. The channel is two mirrored halves, whose backs are capped with hydrogen and face each other across a gap.", "check_against_measurements": {"summary": "Barriers for holes were compared with 18 photoemission values from three groups, mostly of simple oxides on GaN. A change of insulator within one group's values was 0.63 eV off, against 1.03 eV for predicting no change, but among the metal oxides alone it was hardly better than predicting no change. Barriers for electrons failed the same check (1.6 eV off, no better than no change), and oxynitrides, the interface's own dipole and the other properties are unchecked.", "properties": {"barrier for holes": {"bar": "missed, with an error in a change of 0.63 eV, where 0.5 was allowed and predicting no change gives 1.03", "least_change_taken_as_resolved": "0.65 eV"}}, "failed": {"barrier for electrons": "an error in a change of 1.63 eV, against a bar of 0.50 and 1.60 for predicting no change"}}, "known_limit": "Against 12 measured cases on GaN and SiC, ten of this method's conduction edges were within about 0.8 eV, as often high as low. MgO's was about 3 eV too low, and that of an oxide of Al and Ti 1.5 eV too high. So a change in the barrier for electrons between insulators was no better than predicting none.", "caveats": ["By our own rule, a cell is partly crystallised if its cations' strongest Bragg peak is over half a perfect crystal's. Glassy ones have 0.15 to 0.4 of it, and some lie between.", "The hybrid's gaps of these glasses can miss those of real films by about 2 eV either way. Silica's is 9.9 eV against a measured 8.9 (Afanas'ev and Stesmans, 2000), and MgO's barriers on GaN are 2.3 eV for holes and 0.1 for electrons, against a measured 1.2 and 2.8 (Supardan and colleagues, 2019)."], "against_photoemission": "This very pair wasn't compared. In the check's Al₂O₃ on 4H-SiC, the insulator's conduction edge over the channel's valence edge is 0.82 eV below one group's measured value, and the barrier for holes is 0.71 eV above one group's measured value. This design may miss by another amount.", "quench_ps": 13.8, "partly_crystallised": false, "strongest_bragg_peak_of_the_cations": 0.247, "barriers_ev": {"electrons": 1.091, "holes": 3.354}, "r2scan_gap_at_one_k_point_ev": 3.085, "largest_force_left_ev_angstrom": 0.075, "structure_from_learned_potential": {"lattice_angstrom": [[9.228, 5.328, 0.0], [-9.228, 5.328, 0.0], [0.0, 0.0, 44.471]], "sites_fractional": [["Si", 0.0004, 0.5033, 0.6159], ["Si", 0.1647, 0.8318, 0.6167], ["Si", 0.9994, 0.0013, 0.6154], ["Si", 0.1721, 0.3419, 0.6175], ["Si", 0.3366, 0.6698, 0.6144], ["Si", 0.3314, 0.1633, 0.618], ["Si", 0.5024, 0.5075, 0.6172], ["Si", 0.6716, 0.8374, 0.6153], ["Si", 0.5002, 0.9993, 0.6165], ["Si", 0.6701, 0.3377, 0.6177], ["Si", 0.8325, 0.6641, 0.6159], ["Si", 0.8368, 0.17, 0.6159], ["C", 0.1684, 0.6691, 0.602], ["C", 0.3332, 0.0, 0.6027], ["C", 0.1696, 0.1707, 0.6035], ["C", 0.3368, 0.5038, 0.6015], ["C", 0.5033, 0.8369, 0.6019], ["C", 0.4987, 0.3338, 0.605], ["C", 0.6689, 0.6685, 0.6014], ["C", 0.8358, 0.0044, 0.6015], ["C", 0.667, 0.1682, 0.6033], ["C", 0.833, 0.5002, 0.6013], ["C", 0.9993, 0.8326, 0.6022], ["C", 0.0029, 0.3364, 0.6025], ["Si", 0.1666, 0.6671, 0.5596], ["Si", 0.3331, 0.0002, 0.5599], ["Si", 0.1678, 0.1678, 0.5602], ["Si", 0.334, 0.5004, 0.5595], ["Si", 0.5006, 0.8341, 0.5594], ["Si", 0.4994, 0.3332, 0.5607], ["Si", 0.6669, 0.6667, 0.5595], ["Si", 0.8338, 0.0008, 0.5593], ["Si", 0.6667, 0.1671, 0.5601], ["Si", 0.8329, 0.4999, 0.5595], ["Si", 0.9996, 0.8327, 0.5597], ["Si", 0.0005, 0.3337, 0.5599], ["C", 0.1667, 0.5, 0.5456], ["C", 0.3333, 0.8333, 0.5456], ["C", 0.1667, 1.0, 0.5456], ["C", 0.3333, 0.3333, 0.5456], ["C", 0.5, 0.6667, 0.5456], ["C", 0.5, 0.1667, 0.5456], ["C", 0.6667, 0.5, 0.5456], ["C", 0.8333, 0.8333, 0.5456], ["C", 0.6667, 1.0, 0.5456], ["C", 0.8333, 0.3333, 0.5456], ["C", 0.0, 0.6667, 0.5456], ["C", 0.0, 0.1667, 0.5456], ["Si", 0.1667, 0.5, 0.503], ["Si", 0.3333, 0.8333, 0.503], ["Si", 0.1667, 1.0, 0.503], ["Si", 0.3333, 0.3333, 0.503], ["Si", 0.5, 0.6667, 0.503], ["Si", 0.5, 0.1667, 0.503], ["Si", 0.6667, 0.5, 0.503], ["Si", 0.8333, 0.8333, 0.503], ["Si", 0.6667, 1.0, 0.503], ["Si", 0.8333, 0.3333, 0.503], ["Si", 0.0, 0.6667, 0.503], ["Si", 0.0, 0.1667, 0.503], ["C", 0.1667, 0.6667, 0.4888], ["C", 0.3333, 0.0, 0.4888], ["C", 0.1667, 0.1667, 0.4888], ["C", 0.3333, 0.5, 0.4888], ["C", 0.5, 0.8333, 0.4888], ["C", 0.5, 0.3333, 0.4888], ["C", 0.6667, 0.6667, 0.4888], ["C", 0.8333, 0.0, 0.4888], ["C", 0.6667, 0.1667, 0.4888], ["C", 0.8333, 0.5, 0.4888], ["C", 0.0, 0.8333, 0.4888], ["C", 0.0, 0.3333, 0.4888], ["Si", 0.1667, 0.6667, 0.4464], ["Si", 0.3333, 0.0, 0.4464], ["Si", 0.1667, 0.1667, 0.4464], ["Si", 0.3333, 0.5, 0.4464], ["Si", 0.5, 0.8333, 0.4464], ["Si", 0.5, 0.3333, 0.4464], ["Si", 0.6667, 0.6667, 0.4464], ["Si", 0.8333, 0.0, 0.4464], ["Si", 0.6667, 0.1667, 0.4464], ["Si", 0.8333, 0.5, 0.4464], ["Si", 0.0, 0.8333, 0.4464], ["Si", 0.0, 0.3333, 0.4464], ["C", 1.0, 0.5, 0.4323], ["C", 0.1667, 0.8333, 0.4323], ["C", 0.0, 0.0, 0.4323], ["C", 0.1667, 0.3333, 0.4323], ["C", 0.3333, 0.6667, 0.4323], ["C", 0.3333, 0.1667, 0.4323], ["C", 0.5, 0.5, 0.4323], ["C", 0.6667, 0.8333, 0.4323], ["C", 0.5, 1.0, 0.4323], ["C", 0.6667, 0.3333, 0.4323], ["C", 0.8333, 0.6667, 0.4323], ["C", 0.8333, 0.1667, 0.4323], ["Si", 1.0, 0.5, 0.3898], ["Si", 0.1667, 0.8333, 0.3898], ["Si", 0.0, 0.0, 0.3898], ["Si", 0.1667, 0.3333, 0.3898], ["Si", 0.3333, 0.6667, 0.3898], ["Si", 0.3333, 0.1667, 0.3898], ["Si", 0.5, 0.5, 0.3898], ["Si", 0.6667, 0.8333, 0.3898], ["Si", 0.5, 1.0, 0.3898], ["Si", 0.6667, 0.3333, 0.3898], ["Si", 0.8333, 0.6667, 0.3898], ["Si", 0.8333, 0.1667, 0.3898], ["C", 0.1667, 0.6667, 0.3756], ["C", 0.3333, 0.0, 0.3756], ["C", 0.1667, 0.1667, 0.3756], ["C", 0.3333, 0.5, 0.3756], ["C", 0.5, 0.8333, 0.3756], ["C", 0.5, 0.3333, 0.3756], ["C", 0.6667, 0.6667, 0.3756], ["C", 0.8333, 0.0, 0.3756], ["C", 0.6667, 0.1667, 0.3756], ["C", 0.8333, 0.5, 0.3756], ["C", 0.0, 0.8333, 0.3756], ["C", 0.0, 0.3333, 0.3756], ["H", 0.1667, 0.6667, 0.3515], ["H", 0.3333, 0.0, 0.3515], ["H", 0.1667, 0.1667, 0.3515], ["H", 0.3333, 0.5, 0.3515], ["H", 0.5, 0.8333, 0.3515], ["H", 0.5, 0.3333, 0.3515], ["H", 0.6667, 0.6667, 0.3515], ["H", 0.8333, 0.0, 0.3515], ["H", 0.6667, 0.1667, 0.3515], ["H", 0.8333, 0.5, 0.3515], ["H", 0.0, 0.8333, 0.3515], ["H", 0.0, 0.3333, 0.3515], ["Si", 0.9983, 0.5011, 0.0003], ["Si", 0.1684, 0.8359, 0.9987], ["Si", 0.9976, 0.0044, 0.9985], ["Si", 0.1632, 0.3339, 0.9987], ["Si", 0.3326, 0.6725, 0.9986], ["Si", 0.3335, 0.168, 0.0012], ["Si", 0.4988, 0.4971, 0.0], ["Si", 0.6623, 0.8332, 0.0009], ["Si", 0.5001, 0.0043, 0.0017], ["Si", 0.6666, 0.3375, 0.9993], ["Si", 0.8324, 0.6679, 0.9998], ["Si", 0.8307, 0.1685, 0.0004], ["C", 0.1664, 0.6689, 0.0135], ["C", 0.331, 0.0005, 0.0148], ["C", 0.1661, 0.1684, 0.0139], ["C", 0.3331, 0.5032, 0.0119], ["C", 0.4983, 0.8348, 0.0146], ["C", 0.4997, 0.3342, 0.0147], ["C", 0.6655, 0.667, 0.0137], ["C", 0.8294, 0.999, 0.0143], ["C", 0.666, 0.1717, 0.0143], ["C", 0.8321, 0.5024, 0.0142], ["C", 0.9998, 0.8356, 0.0121], ["C", 0.9991, 0.3355, 0.0146], ["Si", 0.1669, 0.6672, 0.0563], ["Si", 0.3324, 0.9998, 0.0569], ["Si", 0.1662, 0.1669, 0.0563], ["Si", 0.333, 0.5005, 0.0558], ["Si", 0.4997, 0.8333, 0.0569], ["Si", 0.5, 0.3334, 0.0569], ["Si", 0.6667, 0.6668, 0.0566], ["Si", 0.8327, 0.9998, 0.0565], ["Si", 0.6669, 0.1681, 0.0567], ["Si", 0.833, 0.5002, 0.0566], ["Si", 0.0002, 0.8339, 0.0558], ["Si", 1.0, 0.3337, 0.0565], ["C", 0.1667, 0.5, 0.0706], ["C", 0.3333, 0.8333, 0.0706], ["C", 0.1667, 1.0, 0.0706], ["C", 0.3333, 0.3333, 0.0706], ["C", 0.5, 0.6667, 0.0706], ["C", 0.5, 0.1667, 0.0706], ["C", 0.6667, 0.5, 0.0706], ["C", 0.8333, 0.8333, 0.0706], ["C", 0.6667, 1.0, 0.0706], ["C", 0.8333, 0.3333, 0.0706], ["C", 0.0, 0.6667, 0.0706], ["C", 0.0, 0.1667, 0.0706], ["Si", 0.1667, 0.5, 0.1132], ["Si", 0.3333, 0.8333, 0.1132], ["Si", 0.1667, 1.0, 0.1132], ["Si", 0.3333, 0.3333, 0.1132], ["Si", 0.5, 0.6667, 0.1132], ["Si", 0.5, 0.1667, 0.1132], ["Si", 0.6667, 0.5, 0.1132], ["Si", 0.8333, 0.8333, 0.1132], ["Si", 0.6667, 1.0, 0.1132], ["Si", 0.8333, 0.3333, 0.1132], ["Si", 0.0, 0.6667, 0.1132], ["Si", 0.0, 0.1667, 0.1132], ["C", 0.1667, 0.6667, 0.1274], ["C", 0.3333, 0.0, 0.1274], ["C", 0.1667, 0.1667, 0.1274], ["C", 0.3333, 0.5, 0.1274], ["C", 0.5, 0.8333, 0.1274], ["C", 0.5, 0.3333, 0.1274], ["C", 0.6667, 0.6667, 0.1274], ["C", 0.8333, 0.0, 0.1274], ["C", 0.6667, 0.1667, 0.1274], ["C", 0.8333, 0.5, 0.1274], ["C", 0.0, 0.8333, 0.1274], ["C", 0.0, 0.3333, 0.1274], ["Si", 0.1667, 0.6667, 0.1699], ["Si", 0.3333, 0.0, 0.1699], ["Si", 0.1667, 0.1667, 0.1699], ["Si", 0.3333, 0.5, 0.1699], ["Si", 0.5, 0.8333, 0.1699], ["Si", 0.5, 0.3333, 0.1699], ["Si", 0.6667, 0.6667, 0.1699], ["Si", 0.8333, 0.0, 0.1699], ["Si", 0.6667, 0.1667, 0.1699], ["Si", 0.8333, 0.5, 0.1699], ["Si", 0.0, 0.8333, 0.1699], ["Si", 0.0, 0.3333, 0.1699], ["C", 1.0, 0.5, 0.1839], ["C", 0.1667, 0.8333, 0.1839], ["C", 0.0, 0.0, 0.1839], ["C", 0.1667, 0.3333, 0.1839], ["C", 0.3333, 0.6667, 0.1839], ["C", 0.3333, 0.1667, 0.1839], ["C", 0.5, 0.5, 0.1839], ["C", 0.6667, 0.8333, 0.1839], ["C", 0.5, 1.0, 0.1839], ["C", 0.6667, 0.3333, 0.1839], ["C", 0.8333, 0.6667, 0.1839], ["C", 0.8333, 0.1667, 0.1839], ["Si", 1.0, 0.5, 0.2265], ["Si", 0.1667, 0.8333, 0.2265], ["Si", 0.0, 0.0, 0.2265], ["Si", 0.1667, 0.3333, 0.2265], ["Si", 0.3333, 0.6667, 0.2265], ["Si", 0.3333, 0.1667, 0.2265], ["Si", 0.5, 0.5, 0.2265], ["Si", 0.6667, 0.8333, 0.2265], ["Si", 0.5, 1.0, 0.2265], ["Si", 0.6667, 0.3333, 0.2265], ["Si", 0.8333, 0.6667, 0.2265], ["Si", 0.8333, 0.1667, 0.2265], ["C", 0.1667, 0.6667, 0.2407], ["C", 0.3333, 0.0, 0.2407], ["C", 0.1667, 0.1667, 0.2407], ["C", 0.3333, 0.5, 0.2407], ["C", 0.5, 0.8333, 0.2407], ["C", 0.5, 0.3333, 0.2407], ["C", 0.6667, 0.6667, 0.2407], ["C", 0.8333, 0.0, 0.2407], ["C", 0.6667, 0.1667, 0.2407], ["C", 0.8333, 0.5, 0.2407], ["C", 0.0, 0.8333, 0.2407], ["C", 0.0, 0.3333, 0.2407], ["H", 0.1667, 0.6667, 0.2647], ["H", 0.3333, 0.0, 0.2647], ["H", 0.1667, 0.1667, 0.2647], ["H", 0.3333, 0.5, 0.2647], ["H", 0.5, 0.8333, 0.2647], ["H", 0.5, 0.3333, 0.2647], ["H", 0.6667, 0.6667, 0.2647], ["H", 0.8333, 0.0, 0.2647], ["H", 0.6667, 0.1667, 0.2647], ["H", 0.8333, 0.5, 0.2647], ["H", 0.0, 0.8333, 0.2647], ["H", 0.0, 0.3333, 0.2647], ["O", 0.9201, 0.7448, 0.8741], ["P", 0.5124, 0.2408, 0.7389], ["O", 0.0363, 0.4218, 0.7462], ["O", 0.6233, 0.6459, 0.9085], ["Al", 0.133, 0.9743, 0.67], ["Al", 0.2969, 0.762, 0.8146], ["P", 0.264, 0.5829, 0.8739], ["O", 0.6287, 0.9681, 0.914], ["Al", 0.9007, 0.5734, 0.8827], ["O", 0.3438, 0.4983, 0.7577], ["O", 0.1907, 0.3698, 0.6534], ["Al", 0.4437, 0.091, 0.6786], ["O", 0.1886, 0.9937, 0.8621], ["Al", 0.7503, 0.36, 0.7871], ["O", 0.8136, 0.6457, 0.6537], ["O", 0.3545, 0.8792, 0.9183], ["Al", 0.9163, 0.768, 0.7186], ["Al", 0.9896, 0.488, 0.8173], ["Al", 0.2963, 0.1848, 0.8857], ["Al", 0.5638, 0.6563, 0.8285], ["O", 0.8815, 0.31, 0.7979], ["O", 0.4677, 0.1516, 0.917], ["O", 0.6704, 0.3573, 0.962], ["O", 0.8814, 0.9216, 0.8993], ["O", 0.3952, 0.098, 0.7523], ["O", 0.8906, 0.5474, 0.7895], ["O", 0.9212, 0.6029, 0.708], ["O", 0.3392, 0.7012, 0.9612], ["Al", 0.0712, 0.5724, 0.7248], ["Al", 0.2384, 0.9786, 0.8262], ["O", 0.2573, 0.6019, 0.9075], ["O", 0.7544, 0.7613, 0.7044], ["O", 0.3411, 0.6727, 0.6514], ["O", 0.6866, 0.8801, 0.7536], ["O", 0.5216, 0.2309, 0.705], ["O", 0.024, 0.6405, 0.9152], ["O", 0.495, 0.7712, 0.7007], ["Al", 0.4522, 0.3125, 0.8219], ["O", 0.1541, 0.2099, 0.862], ["O", 0.8503, 0.3245, 0.6959], ["O", 0.7335, 0.0532, 0.7026], ["O", 0.6626, 0.2988, 0.7523], ["O", 0.4001, 0.349, 0.9114], ["O", 0.1712, 0.5737, 0.8035], ["Al", 0.2887, 0.5175, 0.6772], ["O", 0.3907, 0.9588, 0.8229], ["Al", 0.7831, 0.9811, 0.8307], ["Al", 0.0293, 0.26, 0.875], ["Al", 0.0136, 0.7256, 0.7775], ["O", 0.8395, 0.1677, 0.653], ["O", 0.9912, 0.0208, 0.9626], ["O", 0.6442, 0.5935, 0.8548], ["O", 0.0063, 0.9995, 0.6517], ["O", 0.1329, 0.7476, 0.7461], ["Al", 0.3215, 0.9024, 0.7437], ["O", 0.6608, 0.0174, 0.8081], ["O", 0.2757, 0.7095, 0.8554], ["O", 0.5133, 0.5371, 0.6538], ["Al", 0.7893, 0.0201, 0.8917], ["Al", 0.5053, 0.4816, 0.8829], ["O", 0.3166, 0.1271, 0.6575], ["O", 0.8678, 0.1299, 0.8569], ["O", 0.7531, 0.4742, 0.908], ["O", 0.1616, 0.839, 0.6539], ["Al", 0.3082, 0.011, 0.9388], ["O", 0.4809, 0.3705, 0.7454], ["O", 0.5946, 0.101, 0.8656], ["Al", 0.1976, 0.6986, 0.9325], ["Al", 0.1248, 0.172, 0.8219], ["Al", 0.5153, 0.0344, 0.899], ["Al", 0.5715, 0.0971, 0.828], ["O", 0.1852, 0.8445, 0.9614], ["O", 0.2232, 0.24, 0.7358], ["O", 0.146, 0.3222, 0.9627], ["O", 0.1417, 0.3163, 0.7987], ["O", 0.4071, 0.8506, 0.7696], ["O", 0.3724, 0.4562, 0.7041], ["P", 0.3487, 0.3951, 0.7352], ["Al", 0.8583, 0.524, 0.9409], ["O", 0.8145, 0.657, 0.9615], ["O", 0.9524, 0.02, 0.8113], ["O", 0.9931, 0.5162, 0.9638], ["O", 0.9504, 0.1894, 0.9098], ["O", 0.9192, 0.8065, 0.7593], ["P", 0.8554, 0.1886, 0.6875], ["Al", 0.6536, 0.6582, 0.9466], ["O", 0.6324, 0.8046, 0.9627], ["O", 0.1862, 0.0384, 0.9146], ["O", 0.4429, 0.3065, 0.8606], ["O", 0.9163, 0.4947, 0.8504], ["Al", 0.5658, 0.8556, 0.784], ["O", 0.5169, 0.4922, 0.9628], ["Al", 0.85, 0.9181, 0.776], ["O", 0.9986, 0.1983, 0.6969], ["Al", 0.5055, 0.8635, 0.9441], ["O", 0.498, 0.9994, 0.9654], ["O", 0.2125, 0.6135, 0.6991], ["O", 0.0605, 0.956, 0.7079], ["Al", 0.0445, 0.9175, 0.89], ["O", 0.6811, 0.3468, 0.6544], ["O", 0.1379, 0.8136, 0.8064], ["Al", 0.9886, 0.1749, 0.9475], ["Al", 0.8445, 0.4728, 0.6747], ["O", 0.706, 0.8049, 0.8045], ["O", 0.4381, 0.7022, 0.8089], ["O", 0.6893, 0.8585, 0.8605], ["Al", 0.7537, 0.7496, 0.8793], ["O", 0.1239, 0.4424, 0.8643], ["O", 0.3482, 0.9324, 0.7035], ["O", 0.4873, 0.9888, 0.6541], ["O", 0.8359, 0.1674, 0.9645], ["Al", 0.3613, 0.7906, 0.683], ["Al", 0.678, 0.6857, 0.6679], ["Al", 0.9985, 0.2846, 0.7718], ["O", 0.9922, 0.5132, 0.6518], ["Al", 0.5011, 0.3116, 0.9394], ["O", 0.3954, 0.5614, 0.8663], ["Al", 0.0513, 0.1132, 0.7232], ["Al", 0.665, 0.8696, 0.7142], ["O", 0.4457, 0.4706, 0.8109], ["Al", 0.2986, 0.5018, 0.7966], ["O", 0.9532, 0.1017, 0.7563], ["O", 0.6848, 0.8365, 0.6514], ["O", 0.3561, 0.1699, 0.9643], ["O", 0.5936, 0.2693, 0.8112], ["O", 0.2773, 0.1521, 0.8113]]}, "structure_after_r2scan": {"lattice_angstrom": [[9.228, 5.328, 0.0], [-9.228, 5.328, 0.0], [0.0, 0.0, 44.471]], "sites_fractional": [["Si", 0.9993, 0.5005, 0.6161], ["Si", 0.163, 0.8293, 0.6164], ["Si", 0.9975, 0.9991, 0.6152], ["Si", 0.1712, 0.3383, 0.6176], ["Si", 0.3347, 0.6679, 0.6144], ["Si", 0.3293, 0.1597, 0.6181], ["Si", 0.4988, 0.5049, 0.6169], ["Si", 0.6698, 0.8353, 0.6153], ["Si", 0.4997, 0.9977, 0.6163], ["Si", 0.67, 0.3363, 0.618], ["Si", 0.831, 0.6625, 0.6158], ["Si", 0.835, 0.1666, 0.6159], ["C", 0.1668, 0.6666, 0.602], ["C", 0.3323, 0.9979, 0.6026], ["C", 0.1682, 0.1677, 0.6034], ["C", 0.3345, 0.5016, 0.6013], ["C", 0.5019, 0.8347, 0.6018], ["C", 0.4975, 0.3321, 0.6056], ["C", 0.6664, 0.6658, 0.6015], ["C", 0.834, 0.002, 0.6014], ["C", 0.6667, 0.1671, 0.6033], ["C", 0.8326, 0.4989, 0.6014], ["C", 0.9978, 0.8309, 0.602], ["C", 0.0016, 0.3334, 0.6029], ["Si", 0.1663, 0.6667, 0.5596], ["Si", 0.3329, 0.9997, 0.5599], ["Si", 0.1676, 0.1673, 0.5602], ["Si", 0.3336, 0.5001, 0.5594], ["Si", 0.5005, 0.8338, 0.5594], ["Si", 0.4991, 0.3328, 0.5608], ["Si", 0.6665, 0.6662, 0.5595], ["Si", 0.8335, 0.0004, 0.5593], ["Si", 0.6668, 0.167, 0.5602], ["Si", 0.833, 0.4997, 0.5595], ["Si", 0.9993, 0.8323, 0.5596], ["Si", 0.0004, 0.3333, 0.5601], ["C", 0.1667, 0.5, 0.5456], ["C", 0.3333, 0.8333, 0.5456], ["C", 0.1667, 1.0, 0.5456], ["C", 0.3333, 0.3333, 0.5456], ["C", 0.5, 0.6667, 0.5456], ["C", 0.5, 0.1667, 0.5456], ["C", 0.6667, 0.5, 0.5456], ["C", 0.8333, 0.8333, 0.5456], ["C", 0.6667, 1.0, 0.5456], ["C", 0.8333, 0.3333, 0.5456], ["C", 0.0, 0.6667, 0.5456], ["C", 0.0, 0.1667, 0.5456], ["Si", 0.1667, 0.5, 0.503], ["Si", 0.3333, 0.8333, 0.503], ["Si", 0.1667, 1.0, 0.503], ["Si", 0.3333, 0.3333, 0.503], ["Si", 0.5, 0.6667, 0.503], ["Si", 0.5, 0.1667, 0.503], ["Si", 0.6667, 0.5, 0.503], ["Si", 0.8333, 0.8333, 0.503], ["Si", 0.6667, 1.0, 0.503], ["Si", 0.8333, 0.3333, 0.503], ["Si", 0.0, 0.6667, 0.503], ["Si", 0.0, 0.1667, 0.503], ["C", 0.1667, 0.6667, 0.4888], ["C", 0.3333, 0.0, 0.4888], ["C", 0.1667, 0.1667, 0.4888], ["C", 0.3333, 0.5, 0.4888], ["C", 0.5, 0.8333, 0.4888], ["C", 0.5, 0.3333, 0.4888], ["C", 0.6667, 0.6667, 0.4888], ["C", 0.8333, 0.0, 0.4888], ["C", 0.6667, 0.1667, 0.4888], ["C", 0.8333, 0.5, 0.4888], ["C", 0.0, 0.8333, 0.4888], ["C", 0.0, 0.3333, 0.4888], ["Si", 0.1667, 0.6667, 0.4464], ["Si", 0.3333, 0.0, 0.4464], ["Si", 0.1667, 0.1667, 0.4464], ["Si", 0.3333, 0.5, 0.4464], ["Si", 0.5, 0.8333, 0.4464], ["Si", 0.5, 0.3333, 0.4464], ["Si", 0.6667, 0.6667, 0.4464], ["Si", 0.8333, 0.0, 0.4464], ["Si", 0.6667, 0.1667, 0.4464], ["Si", 0.8333, 0.5, 0.4464], ["Si", 0.0, 0.8333, 0.4464], ["Si", 0.0, 0.3333, 0.4464], ["C", 1.0, 0.5, 0.4323], ["C", 0.1667, 0.8333, 0.4323], ["C", 0.0, 0.0, 0.4323], ["C", 0.1667, 0.3333, 0.4323], ["C", 0.3333, 0.6667, 0.4323], ["C", 0.3333, 0.1667, 0.4323], ["C", 0.5, 0.5, 0.4323], ["C", 0.6667, 0.8333, 0.4323], ["C", 0.5, 1.0, 0.4323], ["C", 0.6667, 0.3333, 0.4323], ["C", 0.8333, 0.6667, 0.4323], ["C", 0.8333, 0.1667, 0.4323], ["Si", 1.0, 0.5, 0.3898], ["Si", 0.1667, 0.8333, 0.3898], ["Si", 0.0, 0.0, 0.3898], ["Si", 0.1667, 0.3333, 0.3898], ["Si", 0.3333, 0.6667, 0.3898], ["Si", 0.3333, 0.1667, 0.3898], ["Si", 0.5, 0.5, 0.3898], ["Si", 0.6667, 0.8333, 0.3898], ["Si", 0.5, 1.0, 0.3898], ["Si", 0.6667, 0.3333, 0.3898], ["Si", 0.8333, 0.6667, 0.3898], ["Si", 0.8333, 0.1667, 0.3898], ["C", 0.1667, 0.6667, 0.3756], ["C", 0.3333, 0.0, 0.3756], ["C", 0.1667, 0.1667, 0.3756], ["C", 0.3333, 0.5, 0.3756], ["C", 0.5, 0.8333, 0.3756], ["C", 0.5, 0.3333, 0.3756], ["C", 0.6667, 0.6667, 0.3756], ["C", 0.8333, 0.0, 0.3756], ["C", 0.6667, 0.1667, 0.3756], ["C", 0.8333, 0.5, 0.3756], ["C", 0.0, 0.8333, 0.3756], ["C", 0.0, 0.3333, 0.3756], ["H", 0.1667, 0.6667, 0.3515], ["H", 0.3333, 0.0, 0.3515], ["H", 0.1667, 0.1667, 0.3515], ["H", 0.3333, 0.5, 0.3515], ["H", 0.5, 0.8333, 0.3515], ["H", 0.5, 0.3333, 0.3515], ["H", 0.6667, 0.6667, 0.3515], ["H", 0.8333, 0.0, 0.3515], ["H", 0.6667, 0.1667, 0.3515], ["H", 0.8333, 0.5, 0.3515], ["H", 0.0, 0.8333, 0.3515], ["H", 0.0, 0.3333, 0.3515], ["Si", 0.9989, 0.4993, 0.0003], ["Si", 0.1697, 0.8343, 0.9988], ["Si", 0.9985, 0.0023, 0.9988], ["Si", 0.1637, 0.3321, 0.9987], ["Si", 0.3331, 0.6704, 0.9989], ["Si", 0.334, 0.1659, 0.0014], ["Si", 0.4986, 0.4951, 0.0], ["Si", 0.6637, 0.8312, 0.001], ["Si", 0.5012, 0.0025, 0.0017], ["Si", 0.6672, 0.3359, 0.9994], ["Si", 0.8336, 0.6661, 0.9998], ["Si", 0.8318, 0.1671, 0.0003], ["C", 0.1668, 0.6671, 0.0135], ["C", 0.3324, 0.9991, 0.0148], ["C", 0.1671, 0.1669, 0.0139], ["C", 0.3333, 0.5014, 0.0119], ["C", 0.4995, 0.8332, 0.0146], ["C", 0.4999, 0.3326, 0.0146], ["C", 0.6663, 0.6652, 0.0136], ["C", 0.8302, 0.9976, 0.0142], ["C", 0.6669, 0.17, 0.0141], ["C", 0.8329, 0.5009, 0.0142], ["C", 0.0008, 0.834, 0.0121], ["C", 0.9997, 0.3341, 0.0145], ["Si", 0.1669, 0.6668, 0.0562], ["Si", 0.3326, 0.9995, 0.0568], ["Si", 0.1665, 0.1666, 0.0563], ["Si", 0.3329, 0.5001, 0.0558], ["Si", 0.4999, 0.8331, 0.0568], ["Si", 0.5, 0.3331, 0.0568], ["Si", 0.6668, 0.6664, 0.0566], ["Si", 0.8326, 0.9994, 0.0565], ["Si", 0.667, 0.1679, 0.0566], ["Si", 0.833, 0.4998, 0.0566], ["Si", 0.0003, 0.8335, 0.0558], ["Si", 0.0, 0.3335, 0.0565], ["C", 0.1667, 0.5, 0.0706], ["C", 0.3333, 0.8333, 0.0706], ["C", 0.1667, 1.0, 0.0706], ["C", 0.3333, 0.3333, 0.0706], ["C", 0.5, 0.6667, 0.0706], ["C", 0.5, 0.1667, 0.0706], ["C", 0.6667, 0.5, 0.0706], ["C", 0.8333, 0.8333, 0.0706], ["C", 0.6667, 1.0, 0.0706], ["C", 0.8333, 0.3333, 0.0706], ["C", 0.0, 0.6667, 0.0706], ["C", 0.0, 0.1667, 0.0706], ["Si", 0.1667, 0.5, 0.1132], ["Si", 0.3333, 0.8333, 0.1132], ["Si", 0.1667, 1.0, 0.1132], ["Si", 0.3333, 0.3333, 0.1132], ["Si", 0.5, 0.6667, 0.1132], ["Si", 0.5, 0.1667, 0.1132], ["Si", 0.6667, 0.5, 0.1132], ["Si", 0.8333, 0.8333, 0.1132], ["Si", 0.6667, 1.0, 0.1132], ["Si", 0.8333, 0.3333, 0.1132], ["Si", 0.0, 0.6667, 0.1132], ["Si", 0.0, 0.1667, 0.1132], ["C", 0.1667, 0.6667, 0.1274], ["C", 0.3333, 0.0, 0.1274], ["C", 0.1667, 0.1667, 0.1274], ["C", 0.3333, 0.5, 0.1274], ["C", 0.5, 0.8333, 0.1274], ["C", 0.5, 0.3333, 0.1274], ["C", 0.6667, 0.6667, 0.1274], ["C", 0.8333, 0.0, 0.1274], ["C", 0.6667, 0.1667, 0.1274], ["C", 0.8333, 0.5, 0.1274], ["C", 0.0, 0.8333, 0.1274], ["C", 0.0, 0.3333, 0.1274], ["Si", 0.1667, 0.6667, 0.1699], ["Si", 0.3333, 0.0, 0.1699], ["Si", 0.1667, 0.1667, 0.1699], ["Si", 0.3333, 0.5, 0.1699], ["Si", 0.5, 0.8333, 0.1699], ["Si", 0.5, 0.3333, 0.1699], ["Si", 0.6667, 0.6667, 0.1699], ["Si", 0.8333, 0.0, 0.1699], ["Si", 0.6667, 0.1667, 0.1699], ["Si", 0.8333, 0.5, 0.1699], ["Si", 0.0, 0.8333, 0.1699], ["Si", 0.0, 0.3333, 0.1699], ["C", 1.0, 0.5, 0.1839], ["C", 0.1667, 0.8333, 0.1839], ["C", 0.0, 0.0, 0.1839], ["C", 0.1667, 0.3333, 0.1839], ["C", 0.3333, 0.6667, 0.1839], ["C", 0.3333, 0.1667, 0.1839], ["C", 0.5, 0.5, 0.1839], ["C", 0.6667, 0.8333, 0.1839], ["C", 0.5, 1.0, 0.1839], ["C", 0.6667, 0.3333, 0.1839], ["C", 0.8333, 0.6667, 0.1839], ["C", 0.8333, 0.1667, 0.1839], ["Si", 1.0, 0.5, 0.2265], ["Si", 0.1667, 0.8333, 0.2265], ["Si", 0.0, 0.0, 0.2265], ["Si", 0.1667, 0.3333, 0.2265], ["Si", 0.3333, 0.6667, 0.2265], ["Si", 0.3333, 0.1667, 0.2265], ["Si", 0.5, 0.5, 0.2265], ["Si", 0.6667, 0.8333, 0.2265], ["Si", 0.5, 1.0, 0.2265], ["Si", 0.6667, 0.3333, 0.2265], ["Si", 0.8333, 0.6667, 0.2265], ["Si", 0.8333, 0.1667, 0.2265], ["C", 0.1667, 0.6667, 0.2407], ["C", 0.3333, 0.0, 0.2407], ["C", 0.1667, 0.1667, 0.2407], ["C", 0.3333, 0.5, 0.2407], ["C", 0.5, 0.8333, 0.2407], ["C", 0.5, 0.3333, 0.2407], ["C", 0.6667, 0.6667, 0.2407], ["C", 0.8333, 0.0, 0.2407], ["C", 0.6667, 0.1667, 0.2407], ["C", 0.8333, 0.5, 0.2407], ["C", 0.0, 0.8333, 0.2407], ["C", 0.0, 0.3333, 0.2407], ["H", 0.1667, 0.6667, 0.2647], ["H", 0.3333, 0.0, 0.2647], ["H", 0.1667, 0.1667, 0.2647], ["H", 0.3333, 0.5, 0.2647], ["H", 0.5, 0.8333, 0.2647], ["H", 0.5, 0.3333, 0.2647], ["H", 0.6667, 0.6667, 0.2647], ["H", 0.8333, 0.0, 0.2647], ["H", 0.6667, 0.1667, 0.2647], ["H", 0.8333, 0.5, 0.2647], ["H", 0.0, 0.8333, 0.2647], ["H", 0.0, 0.3333, 0.2647], ["O", 0.9259, 0.7323, 0.8725], ["P", 0.5081, 0.2185, 0.7392], ["O", 0.0327, 0.4026, 0.7465], ["O", 0.6284, 0.6312, 0.9084], ["Al", 0.1258, 0.9664, 0.6692], ["Al", 0.2968, 0.7443, 0.8136], ["P", 0.2714, 0.5746, 0.8742], ["O", 0.634, 0.9611, 0.914], ["Al", 0.914, 0.5652, 0.8821], ["O", 0.3402, 0.4764, 0.7576], ["O", 0.1967, 0.3624, 0.6534], ["Al", 0.4319, 0.0714, 0.6787], ["O", 0.1911, 0.9786, 0.8622], ["Al", 0.7478, 0.3411, 0.7867], ["O", 0.8096, 0.6453, 0.6531], ["O", 0.362, 0.877, 0.9183], ["Al", 0.9136, 0.7524, 0.7181], ["Al", 0.9891, 0.4724, 0.8161], ["Al", 0.296, 0.1726, 0.8854], ["Al", 0.5596, 0.6346, 0.8285], ["O", 0.8792, 0.2926, 0.7978], ["O", 0.4757, 0.1483, 0.9179], ["O", 0.6706, 0.3557, 0.962], ["O", 0.8859, 0.903, 0.9002], ["O", 0.3916, 0.0757, 0.7527], ["O", 0.8871, 0.5292, 0.7891], ["O", 0.9193, 0.5878, 0.708], ["O", 0.3415, 0.6987, 0.9614], ["Al", 0.0718, 0.5522, 0.7245], ["Al", 0.2368, 0.9592, 0.8262], ["O", 0.275, 0.6056, 0.9075], ["O", 0.7532, 0.7504, 0.7045], ["O", 0.3382, 0.6665, 0.6513], ["O", 0.6841, 0.8634, 0.7539], ["O", 0.5142, 0.2096, 0.7053], ["O", 0.0366, 0.6436, 0.9147], ["O", 0.4954, 0.7482, 0.6998], ["Al", 0.4499, 0.2933, 0.8218], ["O", 0.1547, 0.1952, 0.8617], ["O", 0.8474, 0.3104, 0.6962], ["O", 0.7286, 0.0387, 0.7028], ["O", 0.6591, 0.2756, 0.7522], ["O", 0.4009, 0.3391, 0.9112], ["O", 0.1707, 0.5549, 0.803], ["Al", 0.3178, 0.5112, 0.6754], ["O", 0.3893, 0.9406, 0.8225], ["Al", 0.7828, 0.9644, 0.8311], ["Al", 0.0307, 0.2458, 0.8752], ["Al", 0.0108, 0.7076, 0.7771], ["O", 0.8348, 0.1573, 0.6531], ["O", 0.9921, 0.0168, 0.9629], ["O", 0.6464, 0.5787, 0.8545], ["O", 0.0021, 0.9958, 0.6515], ["O", 0.1312, 0.7277, 0.7462], ["Al", 0.318, 0.8816, 0.7442], ["O", 0.6586, 0.9981, 0.8086], ["O", 0.2764, 0.6943, 0.8545], ["O", 0.5026, 0.5367, 0.6542], ["Al", 0.7945, 0.0028, 0.8922], ["Al", 0.5083, 0.4687, 0.8828], ["O", 0.3111, 0.1181, 0.6579], ["O", 0.8702, 0.1145, 0.8571], ["O", 0.7676, 0.4668, 0.9072], ["O", 0.1563, 0.8333, 0.6536], ["Al", 0.3158, 0.0071, 0.9395], ["O", 0.4768, 0.3472, 0.7467], ["O", 0.5928, 0.0916, 0.8652], ["Al", 0.2074, 0.6983, 0.9323], ["Al", 0.1226, 0.1528, 0.822], ["Al", 0.5238, 0.0326, 0.8995], ["Al", 0.5693, 0.0792, 0.8278], ["O", 0.1901, 0.8428, 0.9615], ["O", 0.2209, 0.2206, 0.7348], ["O", 0.1468, 0.3192, 0.9627], ["O", 0.1389, 0.2968, 0.7988], ["O", 0.4037, 0.8288, 0.7701], ["O", 0.3819, 0.4383, 0.7044], ["P", 0.348, 0.3747, 0.7352], ["Al", 0.8622, 0.5214, 0.941], ["O", 0.8161, 0.6535, 0.9613], ["O", 0.9503, 0.0012, 0.8112], ["O", 0.9936, 0.5122, 0.9638], ["O", 0.9525, 0.1736, 0.9098], ["O", 0.9167, 0.7886, 0.7589], ["P", 0.8511, 0.1741, 0.6876], ["Al", 0.6549, 0.6534, 0.9467], ["O", 0.6342, 0.8004, 0.9626], ["O", 0.1919, 0.0293, 0.9144], ["O", 0.4431, 0.2927, 0.8606], ["O", 0.9275, 0.4831, 0.8502], ["Al", 0.5644, 0.836, 0.7845], ["O", 0.5164, 0.489, 0.9628], ["Al", 0.848, 0.9, 0.7762], ["O", 0.9935, 0.1825, 0.6968], ["Al", 0.5091, 0.8598, 0.9443], ["O", 0.4991, 0.9955, 0.9653], ["O", 0.216, 0.5928, 0.6998], ["O", 0.0556, 0.9412, 0.7075], ["Al", 0.0499, 0.9003, 0.8906], ["O", 0.6825, 0.3459, 0.6546], ["O", 0.1356, 0.7952, 0.806], ["Al", 0.9901, 0.1701, 0.9479], ["Al", 0.8443, 0.4585, 0.6753], ["O", 0.7032, 0.7866, 0.8048], ["O", 0.4366, 0.682, 0.8087], ["O", 0.6955, 0.846, 0.8616], ["Al", 0.7592, 0.7338, 0.8791], ["O", 0.1312, 0.4301, 0.8677], ["O", 0.3468, 0.9118, 0.704], ["O", 0.4897, 0.9881, 0.6535], ["O", 0.838, 0.1654, 0.9644], ["Al", 0.3546, 0.7664, 0.6848], ["Al", 0.6758, 0.6829, 0.6677], ["Al", 0.9957, 0.266, 0.7719], ["O", 0.9909, 0.5065, 0.652], ["Al", 0.5002, 0.3056, 0.9402], ["O", 0.4023, 0.5529, 0.8657], ["Al", 0.0466, 0.0977, 0.7229], ["Al", 0.663, 0.8556, 0.7146], ["O", 0.4438, 0.4512, 0.8107], ["Al", 0.2966, 0.4822, 0.7964], ["O", 0.9501, 0.0839, 0.7563], ["O", 0.6831, 0.8331, 0.6513], ["O", 0.357, 0.1655, 0.9645], ["O", 0.5914, 0.2512, 0.8109], ["O", 0.2754, 0.1333, 0.8116]]}, "definitions": "The barrier for holes is the channel's valence edge less the insulator's, and that for electrons is the insulator's conduction edge less the channel's. By our own rule, the glass's valence edge passes over one filled level for every 20 anions, which in oxides usually puts it 0.2 to 0.7 eV under the highest, and with nitrogen can put it further. Its conduction edge passes over up to as many empty levels that are spread over fewer than ten atoms.", "run_times": ["r²SCAN and HSE06 on the channel's crystal (8 atoms): 8 s on 16 vCPUs (Intel Xeon).", "melt, quench and vibrations of the glass with PET-MAD, 6 runs (125 atoms): 2,635 to 2,903 s each on 4 vCPUs (AMD EPYC).", "r²SCAN relaxation of the glass in the DFT code, 6 runs (125 atoms): 137 to 441 s each on 16 vCPUs (AMD EPYC, Intel Xeon).", "levels of the glass in the DFT code, once with HSE06 and twice with dielectric-dependent PBE0, 6 runs (125 atoms): 183 to 365 s each on 16 vCPUs (AMD EPYC, Intel Xeon).", "melt and quench of the insulator on the channel with PET-MAD, 10 runs (294 atoms): 585 to 1,849 s each on 16 vCPUs (AMD EPYC, Intel Xeon).", "r²SCAN relaxation of the stack in the DFT code, 10 runs (390 atoms): 152 to 648 s each on 16 vCPUs (Intel Xeon)."]}